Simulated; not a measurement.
{"formula": "FeRh5", "space_group": "C2/m", "property": "orbital make-up of the electronic states", "method": {"name": "r²SCAN, with Löwdin's projections of the states", "program": "our DFT code", "known_error": "In our tests on 61 crystals, our DFT code and VASP agreed within 0.05 eV on a centre and 1 point on a share nine times in ten, but another choice of orbitals often changes a share by 10 to 60% of itself, and typically moves a centre by 0.1 eV, or by 0.3 for an early metal's d and 0.7 for a metal's p."}, "notes": ["Our DFT code projects the states on free atoms' orbitals, made orthogonal by Löwdin's method, and our own script averages over energy, so counts and shares are approximate.", "A shell's centre is the mean energy of the middle 80% of its filled states, over all its element's atoms, and its marks are the means around their 10% and 90% points. Its count includes its share of the bonds, so a formally empty shell has one too.", "Energies are from the Fermi level, and states are counted down to −12 eV. A shell may have gaps between its marks, so its centre is a mean and needn't be a level. Weight in a distant band can pull a mark far out, and the centre too.", "Densities of states are of both spins, and are converged to about 5%, except beside narrow peaks and in dips. Those at the Fermi level are averaged over about 0.1 eV, so beside a steep edge they take in its tail.", "The rest of the states lies in shells that aren't named, such as most elements' outer s, or in no orbital, as between the atoms. Most metals' empty p shells aren't projected on, so their neighbours' counts and shares take in part of that weight.", "The remaining notes are on the crystal's structure and ground state.", "r²SCAN puts the magnetic metals Cr, Fe and Co too low in energy beside many of their compounds, so one that has been made can seem unstable, most of all where that element is among its competing phases.", "r²SCAN can give a metal moments that are too large, or that the real one lacks, and can choose the wrong order."], "values": {"filled_shells": {"Fe 3d": {"electrons_per_atom": 6.4, "centre_eV": -3.66, "lower_mark_eV": -5.5, "upper_mark_eV": -1.1}, "Rh 4d": {"electrons_per_atom": 8.2, "centre_eV": -3.0, "lower_mark_eV": -5.4, "upper_mark_eV": -0.7}}, "states_at_the_fermi_level_per_eV_per_atom": 1.05, "mean_states_per_eV_per_atom_in_ranges_from_the_fermi_level": {"−1.5 to 0 eV": 1.29, "−0.3 to 0 eV": 1.06, "0 to 0.3 eV": 1.02, "0 to 1.5 eV": 1.11}, "shares_at_the_fermi_level_percent": {"Rh 4d": 84, "Fe 3d": 9, "the rest": 7}, "states_at_the_fermi_level_per_eV_per_atom_of_its_element": {"Fe 3d": 0.58, "Rh 4d": 1.05}}, "structure": {"cell": {"a": 13.824, "b": 2.695, "c": 4.609, "beta": 108.7}, "sites": [["Fe", "2a", 0, 0, 0], ["Rh", "2d", 0, 0.5, 0.5], ["Rh", "4i", 0.1656, 0, 0.5028], ["Rh", "4i", 0.337, 0, 0.9976]], "relaxed_in": "r²SCAN", "starting_structure": "a calculated one from the Alexandria database"}, "ground_state": {"method": "r²SCAN", "program": "our DFT code", "energy_above_hull_meV_per_atom": 22, "magnetic_order": "antiferromagnetic"}, "notes_on_the_results": {"notes": ["Within 1.5 eV of the Fermi level the density of states, per eV and atom and averaged over about 0.1 eV, is highest (1.54) at −1.10 eV. Within 1.5 eV of the Fermi level it is lowest (0.68) at the upper end of that range."]}, "run_times": {"this_property": ["Our DFT code, r²SCAN single point with density of states (12 atoms, 676 k-points, 5,000-point k-mesh for the density of states, spin-polarised): 4.0 min on 16 vCPUs (Intel Xeon)."]}}